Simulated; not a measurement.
{"formula": "Y5MgRh6", "space_group": "Immm", "property": "optical response and colour of a metal", "method": {"name": "r²SCAN", "program": "dft", "known_error": "In our tests on 21 metals, its reflectance near 633 nm missed the measured one by 4 percentage points in the median, but by 19 to 28 in copper, TiN and AuAl₂, and in an earlier test by 38 in VN."}, "notes": ["The spectrum is that of independent particles, without local fields or spin–orbit coupling. The free electrons' damping isn't calculated, but taken as 0.1 eV. The transitions between bands are smeared by 0.1 eV, and their lifetimes, which would smooth peaks and dips, are left out.", "A reflectance is a flat surface's at normal incidence, and the colour is that of its mirror reflection in daylight. They and ε are means over polarisations. The film is free-standing and has that mean ε, and the sunlight is AM1.5G. The sphere is far smaller than the wavelength, and a value for a range is a mean over photon energy. The dip is the lowest clear local minimum from 390 to 750 nm, and its place is only rough.", "The lowest plasmon is taken as the first energy at which ε₁ rises through zero with an ε₂ under 2, or under 5 if that zero is sharp. The strongest peak of energy loss can lie far higher. Over 8 eV ε₁ often grazes zero, so the plasmon can be many eV wide, and another zero could have counted. Its energy hasn't been tested against measurement."], "structure": {"cell": {"a": 4.755, "b": 6.781, "c": 14.224}, "sites": [["Y", "2a", 0, 0, 0], ["Y", "4i", 0, 0, 0.3433], ["Y", "4j", 0.5, 0, 0.1699], ["Mg", "2d", 0.5, 0, 0.5], ["Rh", "4h", 0, 0.2543, 0.5], ["Rh", "8l", 0, 0.2502, 0.1656]], "relaxed_in": "r²SCAN", "starting_structure": "a calculated one from the Alexandria database"}, "values": {"unscreened_plasma_energy_of_free_electrons_eV": 4.19, "least_unscreened_plasma_energy_over_polarisations_eV": 3.75, "polarisation_of_plasmon_and_onset": "along a", "lowest_plasmon_eV": 11.78, "interband_onset_eV": null, "reflectance_percent": {"450 nm": 32, "550 nm": 47, "633 nm": 56, "650 nm": 57}, "permittivity_at_633_nm": {"ε1": -5.2, "ε2": 11}, "dip_in_reflectance": {"wavelength_nm": 440, "reflectance_percent": 32}, "interband_ε2": {"0.5 eV": 97, "0.75 eV": 52, "1 eV": 35, "1.25 eV": 23, "1.5 eV": 16, "2 eV": 11, "3 eV": 8.9, "5 eV": 11}, "plasmonic_quality_−ε1/ε2_at_633_nm": 0.46, "colour_CIELAB": {"L*": 75, "a*": 3, "b*": 17, "C*": 17}, "sunlight_absorbed_by_an_opaque_piece_percent": 40, "daylight_through_a_10_nm_film_percent": 43, "width_of_hyperbolic_range_eV": 0.0, "absorption_of_a_small_sphere_in_water_um2_per_um3": {"400 to 700 nm": 24, "700 to 1350 nm": 5.9}, "mean_interband_ε2_from_800_to_2500_nm": 39}, "ground_state": {"method": "r²SCAN", "program": "dft", "energy_above_hull_meV_per_atom": 0, "magnetic_order": "none"}, "notes_on_the_results": {"notes": ["The free electrons' plasma energy is 4.19 eV (4.6 along a, 3.7 along b and 4.2 along c). The plasmon is given for light polarised along a, where the crystal conducts best. That polarisation's ε₁ first rises through zero at 2.48 eV, but with an ε₂ of 7.7 that is too damped to count as a plasmon. The lowest zero that is sharp, or has little loss, is the plasmon at 11.78 eV.", "Up to 8 eV, the mean ε₂ of the transitions between bands has a local peak of 11 at 4.8 eV. For light polarised along a, the ε₂ of the transitions between bands is already over 1 at 0.3 eV, the lowest energy that is looked at, so no onset is given. A clear window, in which it stays under 1 just above the plasmon, is looked for only where the plasmon lies under 5 eV.", "At 633 nm, depending on the polarisation, it reflects 53% along a, 58% along b and 56% along c, a contrast of 5 points.", "Between 0.5 and 5 eV, a small sphere of it in water absorbs with its most prominent peak at 2.42 eV, where its cross-section for each volume is 30 μm² per μm³ and ε is −1.3 + 7.9i for the polarisation that absorbs most. By 5 eV that cross-section has risen further, to 47. The sphere's plasmon needs ε₁ near −3.5 and a small ε₂.", "From 2.48 eV to 2.54 eV, ε₁ is negative for one polarisation and positive for another, and that is the widest of several such stretches. But to count as hyperbolic it has to be larger in size than ε₂ in both, and no such range is 0.05 eV wide. Within that stretch it comes nearest at 2.51 eV, where ε is 0.32 + 7.6i along a, −0.38 + 7.6i along b and 0.10 + 7.6i along c."]}, "run_times": {"this_property": ["r²SCAN single point with independent-particle optics (12 atoms, 243 k-points, 208 bands, k·p interpolation between the k-points): 3.1 min on 4 vCPUs (AMD EPYC)."]}}